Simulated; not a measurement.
{"material": "amorphous SiO₂/largely crystalline HfO₂ with an oxide layer of 50% B and 50% Zr", "family": "dipole layers between amorphous silica and largely crystalline hafnia", "design": {"dopant": "B", "codopant": "Zr", "share": 50}, "added_cations_1e14_per_cm2": {"B": 3.63, "Zr": 3.63}, "method": "Learned potentials made this structure. NEP89 quenched the two films, and PET-MAD relaxed them, and then, with every mass set to 25 u, melted the middle of the stack at 5000 K, held it at 3200 K for 4.5 ps, cooled it to 1400 K in 9 ps and then to 100 K, and relaxed it. r²SCAN at 500 eV (PAW, Γ point, dipole correction) then relaxed it for up to 12 steps, towards 0.12 eV/Å. Atoms tagged 0 stayed where the potentials put them, and those tagged 2 moved as one body. The undoped stacks' and crystalline oxides' values were calculated beforehand in the DFT code, with the same PAW files. A threshold shift is the vacuum step of a blank, which is the same stack with a layer of HfO₂, less this stack's.", "check_against_measurements": "This method missed its check: for six elements, differences between mean shifts were 0.32 V off, where 0.25 was allowed and predicting no change gives 0.44. That supports a large change's direction, and not its size. The other quantities are unchecked. No measured shift was compared for B. No measured shift was compared for Zr.", "limits": "There is no silicon channel, gate metal or fixed charge, and the layer was put at the interface by hand. The potentials have no explicit long-range electrostatics. PET-MAD's energies favour large dipoles more than r²SCAN's do, so it probably exaggerates differences between layers. The slab's free faces can set its gap. The melt's height is fixed by an assumed volume for each oxide, which the added thickness mostly repeats.", "note": "This is one small glass. Its step scatters from glass to glass by 0.6 to 1.2 V, depending on the layer, so only the mean of many is a prediction. A state's shares are as the DFT code divides it among the atoms, and another division would give other shares.", "zero_of_the_shifts": "The blank only adds HfO₂ to HfO₂, which should shift nothing, yet its vacuum step lies 0.26 ± 0.05 V from that of the stack with no layer, for an unknown cause. So the zero of these shifts is unsure by about that much, and those from the blank were mostly more negative than the measured ones. This layer's mean shift is negative from the blank and positive from the stack with no layer, so the calculation doesn't show which way it moves a threshold.", "threshold_shift_of_all_cells_V": {"mean": -0.126, "standard_error": 0.064, "cells": 127, "mean_from_the_stack_with_no_layer": 0.138}, "r2SCAN": {"vacuum_step_hafnia_less_silica_eV": -0.835, "slab_gap_eV": 4.476, "highest_filled_state_shares": {"Si": 0.0, "O": 0.95, "Hf": 0.04, "B": 0.0, "Zr": 0.0}, "lowest_empty_state_shares": {"Si": 0.0, "O": 0.4, "Hf": 0.57, "B": 0.01, "Zr": 0.01}, "threshold_shift_V": -0.557, "largest_force_left_eV_per_angstrom": 0.094, "dopants": {"B": {"effective_coordination_number": 2.93, "oxygen_bond_angstrom": 1.369, "share_of_its_oxygens_on_Si": 0.27, "share_of_its_oxygens_on_Hf": 0.55}, "Zr": {"effective_coordination_number": 4.72, "oxygen_bond_angstrom": 2.037, "share_of_its_oxygens_on_Si": 0.32, "share_of_its_oxygens_on_Hf": 0.68}}, "Si_O_Si_bridges": 42, "oxygens_on_one_Si": 11, "O_O_bonds": 0}, "structure_from_the_learned_potentials": {"cell_angstrom": [10.5, 10.5, 29.0], "elements": "Si O O O O O O O O O Si Si O Si O O O O O Si O O Si Si Si O O Si O O O O O Si Si Si Si O O O Si O Si O O Si O Si O O O O O O O Si Si O O Si O Si Si O O Si O O O O O Si Hf Hf O Hf Hf O O O Hf O Hf O O O O O O O O O O O Hf Hf O O O O O O O O O O O Hf O O O Hf O Hf Hf O Hf O O Hf O Hf Hf O O Hf O O Hf O O Hf Hf O Hf O O O Hf O Hf O O Hf O B O B Zr O Zr O O O O O Zr Zr O O B B O O O O", "tags": "0100100000001111101000011001101000111101010101101010101100100110000111101112121222122222222111221122211212211212121112121222111221112121111212211111111111111111111111", "positions_angstrom": [[1.001, 0.464, 6.408], [0.766, 9.363, 10.211], [0.733, 9.462, 5.782], [10.414, 1.648, 6.067], [2.81, 9.109, 11.959], [9.079, 9.995, 8.745], [3.467, 5.588, 7.62], [7.79, 6.24, 5.42], [2.524, 7.428, 5.795], [0.857, 7.606, 7.733], [3.625, 1.691, 6.872], [9.263, 5.832, 6.003], [10.296, 3.005, 11.93], [4.267, 9.78, 12.11], [7.78, 4.03, 12.647], [0.489, 6.555, 16.382], [6.777, 6.495, 11.779], [1.061, 4.887, 7.97], [8.967, 0.732, 12.186], [0.24, 6.236, 8.363], [2.949, 3.075, 7.358], [9.174, 3.035, 8.1], [0.988, 7.881, 6.131], [5.184, 6.17, 11.147], [3.979, 3.449, 10.782], [4.939, 6.402, 5.472], [7.831, 2.153, 6.042], [9.409, 1.907, 11.143], [0.298, 6.367, 9.956], [4.55, 7.909, 7.552], [4.808, 2.278, 10.021], [6.599, 3.22, 8.1], [0.977, 0.293, 8.014], [2.572, 4.368, 8.233], [7.96, 5.212, 11.57], [0.055, 10.457, 9.262], [0.304, 6.336, 11.569], [7.499, 8.932, 10.591], [10.41, 6.859, 5.41], [5.432, 8.663, 12.25], [3.802, 6.824, 6.587], [8.078, 2.316, 10.305], [9.294, 2.764, 6.476], [7.903, 4.778, 9.991], [5.089, 1.95, 6.204], [6.986, 8.326, 12.008], [2.875, 4.113, 9.778], [7.906, 3.385, 9.077], [0.636, 10.347, 12.712], [3.947, 0.714, 8.105], [4.252, 0.182, 13.445], [9.305, 6.053, 7.627], [10.475, 1.321, 10.086], [6.349, 5.993, 7.582], [1.376, 5.369, 12.283], [8.194, 4.072, 14.274], [7.565, 9.588, 9.076], [6.233, 4.165, 5.645], [0.689, 7.754, 12.232], [6.339, 5.727, 5.975], [6.504, 0.295, 8.85], [4.983, 0.793, 9.377], [1.222, 9.19, 11.748], [2.498, 0.951, 5.96], [7.126, 8.416, 8.057], [6.422, 2.822, 6.513], [9.533, 4.225, 5.75], [9.27, 6.036, 11.952], [5.368, 7.042, 9.798], [3.122, 3.092, 12.114], [4.558, 10.395, 10.642], [5.906, 7.376, 8.287], [1.83, 3.201, 19.339], [8.82, 3.466, 19.232], [4.02, 6.474, 12.18], [8.857, 7.059, 23.161], [1.936, 8.03, 19.529], [1.853, 8.313, 21.577], [7.277, 2.41, 18.335], [1.856, 0.338, 21.771], [3.606, 9.725, 22.06], [5.355, 8.313, 21.579], [5.52, 3.498, 19.004], [0.109, 5.909, 23.584], [3.606, 3.102, 23.532], [8.856, 5.586, 21.775], [0.106, 8.349, 23.533], [5.354, 3.063, 21.575], [7.102, 3.101, 23.531], [7.105, 8.352, 23.536], [3.607, 0.662, 23.585], [5.201, 1.511, 15.17], [1.977, 1.222, 18.792], [5.141, 7.058, 17.654], [3.606, 4.474, 22.06], [0.106, 9.724, 22.063], [3.699, 10.32, 15.799], [0.622, 6.715, 19.129], [0.106, 3.101, 23.53], [7.105, 0.662, 23.59], [1.856, 3.064, 21.575], [4.8, 1.823, 18.049], [9.789, 1.761, 18.799], [3.606, 5.911, 23.588], [3.63, 3.984, 19.767], [8.855, 8.313, 21.579], [5.358, 0.338, 21.771], [6.217, 5.991, 16.222], [7.706, 2.822, 15.158], [5.355, 5.588, 21.772], [3.707, 9.688, 19.852], [7.105, 9.724, 22.065], [9.954, 8.818, 17.505], [1.857, 7.058, 23.159], [4.294, 8.274, 16.186], [3.624, 7.066, 19.762], [6.709, 1.762, 16.46], [8.855, 0.337, 21.776], [0.364, 9.557, 19.951], [5.356, 1.809, 23.159], [5.125, 9.469, 17.77], [8.856, 1.81, 23.16], [5.355, 7.059, 23.161], [7.104, 5.912, 23.585], [8.333, 7.018, 19.562], [5.168, 8.213, 19.384], [7.114, 4.378, 19.95], [0.106, 0.662, 23.586], [1.857, 1.811, 23.158], [0.148, 4.117, 19.975], [5.816, 4.369, 17.272], [9.51, 6.792, 17.961], [7.104, 4.475, 22.06], [9.348, 4.717, 17.618], [0.107, 4.475, 22.06], [2.26, 8.979, 17.664], [9.833, 0.833, 14.383], [7.401, 5.377, 14.762], [3.616, 0.264, 17.99], [1.858, 5.589, 21.768], [0.479, 4.598, 16.138], [3.602, 8.352, 23.53], [8.855, 3.063, 21.576], [0.834, 8.584, 15.953], [1.978, 4.738, 14.67], [8.176, 8.097, 20.29], [7.884, 7.194, 16.69], [9.938, 0.414, 13.102], [1.354, 3.427, 13.103], [2.535, 7.992, 14.908], [2.944, 6.32, 13.868], [7.613, 0.054, 16.252], [9.873, 8.593, 14.773], [1.273, 2.13, 14.718], [4.4, 6.22, 15.212], [1.57, 3.733, 17.48], [7.961, 8.81, 15.368], [0.202, 0.16, 18.32], [0.765, 0.284, 16.196], [5.953, 8.257, 15.244], [0.492, 1.101, 15.113], [4.385, 0.527, 14.794], [5.175, 4.571, 10.948], [7.21, 9.028, 20.027], [7.843, 8.63, 13.269], [9.826, 4.174, 14.474]]}, "structure_after_r2SCAN": {"cell_angstrom": [10.5, 10.5, 29.0], "elements": "Si O O O O O O O O O Si Si O Si O O O O O Si O O Si Si Si O O Si O O O O O Si Si Si Si O O O Si O Si O O Si O Si O O O O O O O Si Si O O Si O Si Si O O Si O O O O O Si Hf Hf O Hf Hf O O O Hf O Hf O O O O O O O O O O O Hf Hf O O O O O O O O O O O Hf O O O Hf O Hf Hf O Hf O O Hf O Hf Hf O O Hf O O Hf O O Hf Hf O Hf O O O Hf O Hf O O Hf O B O B Zr O Zr O O O O O Zr Zr O O B B O O O O", "tags": "0100100000001111101000011001101000111101010101101010101100100110000111101112121222122222222111221122211212211212121112121222111221112121111212211111111111111111111111", "positions_angstrom": [[1.001, 0.464, 6.408], [0.778, 9.368, 10.195], [0.733, 9.462, 5.782], [10.414, 1.648, 6.067], [2.828, 9.094, 11.938], [9.079, 9.995, 8.745], [3.467, 5.588, 7.62], [7.79, 6.24, 5.42], [2.524, 7.428, 5.795], [0.857, 7.606, 7.733], [3.625, 1.691, 6.872], [9.263, 5.832, 6.003], [10.306, 3.014, 11.861], [4.293, 9.754, 12.041], [7.815, 3.992, 12.564], [0.552, 6.585, 16.172], [6.79, 6.476, 11.743], [1.061, 4.887, 7.97], [8.994, 0.716, 12.138], [0.24, 6.236, 8.363], [2.949, 3.075, 7.358], [9.174, 3.035, 8.1], [0.988, 7.881, 6.131], [5.215, 6.135, 11.098], [4.018, 3.432, 10.758], [4.939, 6.402, 5.472], [7.831, 2.153, 6.042], [9.406, 1.911, 11.11], [0.284, 6.4, 9.943], [4.55, 7.909, 7.552], [4.826, 2.234, 10.034], [6.599, 3.22, 8.1], [0.977, 0.293, 8.014], [2.572, 4.368, 8.233], [7.981, 5.21, 11.533], [0.052, 10.457, 9.256], [0.301, 6.361, 11.55], [7.494, 8.918, 10.569], [10.41, 6.859, 5.41], [5.444, 8.632, 12.232], [3.802, 6.824, 6.587], [8.061, 2.307, 10.289], [9.294, 2.764, 6.476], [7.932, 4.79, 9.954], [5.089, 1.95, 6.204], [6.995, 8.298, 11.978], [2.91, 4.105, 9.766], [7.906, 3.385, 9.077], [0.694, 10.394, 12.665], [3.947, 0.714, 8.105], [4.327, 0.257, 13.291], [9.305, 6.053, 7.627], [10.47, 1.333, 10.048], [6.349, 5.993, 7.582], [1.384, 5.378, 12.207], [8.279, 4.085, 14.172], [7.565, 9.588, 9.076], [6.233, 4.165, 5.645], [0.695, 7.772, 12.216], [6.339, 5.727, 5.975], [6.504, 0.295, 8.85], [4.989, 0.77, 9.359], [1.243, 9.2, 11.728], [2.498, 0.951, 5.96], [7.126, 8.416, 8.057], [6.422, 2.822, 6.513], [9.533, 4.225, 5.75], [9.272, 6.053, 11.936], [5.383, 7.037, 9.781], [3.165, 3.092, 12.088], [4.554, 10.296, 10.549], [5.906, 7.376, 8.287], [1.973, 3.246, 19.139], [8.947, 3.482, 19.053], [4.015, 6.453, 12.068], [9.003, 7.126, 22.931], [2.064, 8.063, 19.321], [1.999, 8.381, 21.347], [7.375, 2.418, 18.204], [2.002, 0.406, 21.542], [3.752, 9.793, 21.831], [5.502, 8.381, 21.349], [5.651, 3.518, 18.856], [0.255, 5.977, 23.355], [3.752, 3.17, 23.302], [9.002, 5.654, 21.545], [0.252, 8.416, 23.304], [5.5, 3.13, 21.346], [7.248, 3.169, 23.301], [7.251, 8.419, 23.306], [3.753, 0.73, 23.355], [5.261, 1.615, 15.001], [2.083, 1.273, 18.592], [5.272, 7.107, 17.459], [3.752, 4.542, 21.831], [0.252, 9.791, 21.833], [3.802, 10.377, 15.627], [0.736, 6.768, 18.916], [0.253, 3.168, 23.3], [7.251, 0.729, 23.36], [2.002, 3.131, 21.346], [4.92, 1.854, 17.855], [9.883, 1.782, 18.553], [3.753, 5.979, 23.358], [3.762, 4.039, 19.572], [9.001, 8.381, 21.349], [5.504, 0.405, 21.541], [6.299, 5.992, 16.057], [7.801, 2.862, 15.087], [5.501, 5.656, 21.542], [3.837, 9.748, 19.64], [7.252, 9.792, 21.835], [10.011, 8.843, 17.306], [2.004, 7.126, 22.929], [4.41, 8.321, 16.003], [3.763, 7.128, 19.542], [6.754, 1.789, 16.337], [9.001, 0.405, 21.546], [0.48, 9.592, 19.737], [5.503, 1.876, 22.929], [5.228, 9.518, 17.561], [9.002, 1.877, 22.931], [5.502, 7.126, 22.931], [7.25, 5.98, 23.355], [8.432, 7.071, 19.37], [5.304, 8.278, 19.174], [7.253, 4.448, 19.726], [0.253, 0.729, 23.356], [2.003, 1.878, 22.929], [0.282, 4.148, 19.75], [5.921, 4.375, 17.104], [9.601, 6.822, 17.78], [7.251, 4.542, 21.83], [9.451, 4.745, 17.438], [0.253, 4.542, 21.83], [2.344, 9.033, 17.477], [9.896, 0.937, 14.301], [7.514, 5.424, 14.604], [3.714, 0.316, 17.79], [2.005, 5.656, 21.539], [0.561, 4.616, 16.004], [3.748, 8.42, 23.301], [9.001, 3.131, 21.347], [0.925, 8.596, 15.779], [2.058, 4.746, 14.558], [8.316, 8.177, 20.072], [7.968, 7.207, 16.528], [9.982, 0.441, 13.051], [1.377, 3.449, 13.017], [2.636, 8.028, 14.762], [2.996, 6.324, 13.775], [7.663, 0.091, 16.102], [9.975, 8.711, 14.597], [1.334, 2.215, 14.676], [4.503, 6.246, 15.044], [1.731, 3.807, 17.3], [8.068, 8.84, 15.259], [0.313, 0.188, 18.118], [0.891, 0.288, 16.031], [6.054, 8.302, 15.066], [0.571, 1.155, 15.012], [4.467, 0.612, 14.634], [5.23, 4.538, 10.906], [7.367, 9.12, 19.792], [7.925, 8.592, 13.18], [9.912, 4.19, 14.333]]}, "run_times": ["melt and quench of 2 cells with the learned potential PET-MAD, 64 runs (166 atoms): 2,030 to 6,661 s each on 4 vCPUs (AMD EPYC, Intel Xeon).", "r²SCAN relaxation, 127 runs (166 atoms): 93 to 760 s each on 16 vCPUs (AMD EPYC, Intel Xeon).", "HSE06 single point, 4 runs (166 atoms): 392 to 608 s each on 16 vCPUs (AMD EPYC)."]}